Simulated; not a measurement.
{"property": "core-level binding energies and their shifts (XPS)", "surface": "α-cristobalite SiO₂(101) with 4.9 single silanols per nm²", "species": "What this step leaves on the surface.", "step": "Co-reactant's ligand exchange, on α-cristobalite SiO₂(101) with 4.9 single silanols per nm²: first Mn(EtCp)₂ binds at O–H and loses EtCp as EtCpH; and in this step H₂S replaces the grafted group's EtCp with SH, releasing EtCpH", "equation": "O–Mn(EtCp)* + H₂S → O–Mn(SH)* + EtCpH", "notation": "A star marks what is bound to the surface. The atoms before a grafted atom count the surface's hydrogens that its ligands have taken, and it may be bonded to more. EtCp is ethylcyclopentadienyl.", "molecules": ["Mn(EtCp)₂, bis(ethylcyclopentadienyl)manganese", "H₂S, hydrogen sulfide", "EtCpH, 1-ethylcyclopentadiene"], "structure_from": "r²SCAN+rVV10 in our DFT code relaxed it, after a search with a learned potential. In that functional the step's energy is +0.00 eV, where a negative one is downhill. That doesn't show that the step occurs, and the product may have lower forms.", "series": ["Core levels after a step on α-cristobalite SiO₂(101) with 4.9 single silanols per nm²: first MnL₂ binds at O–H and loses L as HL; and in this step H₂S replaces the grafted group's L with SH, releasing HL, changing the ligand L", "Core levels after a step on α-cristobalite SiO₂(101) with 4.9 single silanols per nm²: first Mn(EtCp)₂ binds at O–H and loses EtCp as EtCpH; and in this step HY replaces the grafted group's EtCp with Y, releasing EtCpH, changing the molecule HY"], "slab": "The slab was cut from the bulk crystal, with two sheets of tetrahedra. Its lowest layers are held at the bulk's places, and their cut bonds are capped with H. Its top was annealed with the learned potential PET-MAD-S 1.6, and r²SCAN+rVV10 then chose among several forms. Here its cell has 64 O, 32 Si, 16 H, Mn and S in all, on 1.63 nm², which makes 0.61 of the added species per nm².", "definition": "A binding energy is the energy that takes one electron out of that atom's core shell, with the other electrons relaxed and the nuclei held, as in the main line of an X-ray photoelectron spectrum (XPS). It counts from the clean face's vacuum level, with the substrate's own lines held where they are on the clean face, as spectra are aligned in practice. A measured spectrum counts from the sample's Fermi level, and so lies several eV lower, so it's the distances between the lines here, the substrate's included, that compare with one. A shift is this line less the other, so that a positive one is a higher binding energy. Its initial-state part is the change in the depth of the shell's Kohn–Sham level without a hole, and its final-state part is the rest, which is negative where the hole is better screened. Satellites, multiplets and vibrations are left out.", "method": "Plane-wave PAW DFT in VASP 6.6.1, in r²SCAN, HSE06 and PBEsol, all on that one structure, with a cutoff of 450 eV, real-space projectors, Gaussian smearing of 0.05 eV, the Γ point, and the Coulomb kernel cut off across the vacuum. The PAW files are O, Si_GW, H, Mn_sv and S_GW. Each energy is the difference of two self-consistent total energies, with and without the hole (ΔSCF). The hole is spherical and has no spin, and the rest of the core is frozen. The runs are spin-polarised, with the total moment held at 5 μB. The electron leaves the slab. Our own classical correction turns the thin slab, with a hole in every cell, into a thick solid with one hole. It treats the hole as a charge in a layered dielectric (after Komsa and Pasquarello, Phys. Rev. Lett. 110, 095505, 2013), whose permittivity is the slab's own answer to a field in r²SCAN. With a hole the bands' fillings are held, with few or no empty bands, so VASP's warnings of too few bands and of their order are expected. The energy is minimised until a step gains under 3 meV, or for at most 21 steps (twice, if those still gain over 30), in PBEsol from the ground state's orbitals, and then in each other functional from the last one's. That aims at the state which grows out of the ground state, though where the hole pulls an empty level down, electrons can drift into it. Charges are Bader's, from critic2, and count the hole's own. They're only a rough guide to a shift, since a hole makes its atom's basin swell, and the border between two atoms of one element moves easily. So a species' gain of Bader electrons overstates what the hole draws from the slab, most of all where its atom is bonded to the surface. A bond here is a distance within about 0.4 Å of the sum of two covalent radii.", "scale": "The calculation gives only differences, so each functional is made to match one measured line of each element, which no shift depends on: Mn 2p3/2 at 638.7 eV from the Fermi level in ferromagnetic MnP (as given by Grosvenor, 2008), with HSE06 made to match r²SCAN on Mn(MeCp)(CO)3 gas instead; S 2p3/2 at 170.2 eV in H2S gas (as given by Jolly, 1980); O 1s at 539.9 eV in H2O gas (as given by Ozaki et al., 2016); Si 2p3/2 at 107.1 eV in SiH4 gas (our estimate from the 107.3 eV that Ozaki et al., 2016 give for Si 2p, which we take for the doublet's centre). ", "known_errors": "Our lab check was on OH, water and small molecules on oxides, half of them on TiO₂. r²SCAN missed 14 measured shifts between two lines of one element in one sample by 0.30 eV on average, or 11% of their mean size (HSE06 by 0.31 eV and PBEsol by 0.29 eV), and by 1.1 at most, and had the right sign in 14 of the 14 of 0.2 eV or more. It missed 4 distances between lines of unlike elements by 0.34 eV on average, or 0.16% (HSE06 by 0.26 eV and PBEsol by 0.53 eV), and by 0.5 at most. That met our own marks. It had no case like this one, with such a species on this sort of substrate, so these values' errors may be larger. A transition metal's own line in a compound is less sure: r²SCAN missed 6 measured shifts of Ti, Cr, Fe and Co between gases by 0.45 eV on average, or 18% (HSE06 by 0.30 eV). The scale of Mn is set in a metallic crystal, and carries over to other materials less well. On such scales r²SCAN's binding energies of gases were off from measurements by -0.1 to +0.1 eV for Sn, -1.2 to -0.3 eV for Ti, -1.1 to -0.3 eV for Cr, +0.3 to +0.4 eV for Fe and +0.2 to +0.9 eV for Co (at most 0.3%), and no other element was tested. A distance between such a line and another element's has that error too, and shifts between like compounds should be surer. On the molecules by which we chose the PAW files, r²SCAN's shifts differed on average from those of all-electron PySCF, whose whole core relaxes, by 0.29 eV for S (6%; 6 molecules; 0.05 eV in the final-state part alone), 0.03 eV for O (2%; 8 molecules; 0.05 eV in the final-state part alone) and 0.18 eV for Si (7%; 6 molecules; 0.11 eV in the final-state part alone). No all-electron calculation has tested the frozen core of Mn. In tests on a few insulators and semiconductors, a line moved by 0.03 eV on average and 0.16 at most with the holes twice as far apart, at the same coverage (21 holes, in PBEsol); by 0.03 eV on average and 0.10 at most with a thicker slab (9 holes, in PBEsol); by 0.01 eV on average and 0.08 at most with a finer k-mesh (15 holes, in PBEsol); by 0.03 eV on average and 0.13 at most with a cutoff of 600 eV and exact projectors (9 holes, in r²SCAN). Between our thin slabs of one compound, the distance of the substrate's own lines from each other varies by up to about 0.4 eV (0.7 in SrTiO₃). No shift of a surface species from a free molecule was checked against measurements, and such a one also has the error of the face's vacuum level. The lines are for this coverage, and include the field of the species in the other cells. In three PBEsol tests outside metals, a quarter of the coverage moved a line by 0.14 to 0.37 eV, or 14 to 27% of the species' change to the vacuum level. A line also depends on its structure: bonds 0.02 Å shorter moved one molecule's Hf 4f by 0.22 eV.", "substrate": {"about": "Its own lines are of a hole on one atom near the clean slab's middle, which is only 4 Å under its outermost atoms, moved by their initial-state shifts to the mean of that element's atoms there.", "binding_energy_eV": {"Si 2p3/2": {"r²SCAN": 108.64, "HSE06": 108.69, "PBEsol": 108.4}, "O 1s": {"r²SCAN": 537.97, "HSE06": 537.95, "PBEsol": 537.94}}, "electronic_permittivity_in_the_slab's_middle_in_r²SCAN": 2.2, "change_of_the_vacuum_level_from_the_clean_face's_in_r²SCAN_eV": 0.23}, "lines": [{"line": "Mn 2p3/2", "atom": "Mn1", "which_is": "Mn in HMnS, bonded to S, and to 2 O of the surface", "atoms_like_it_with_itself": 1, "bond_lengths_ang": {"S": [2.32], "surface O": [1.89, 2.39]}, "height_over_the_clean_face's_outermost_heavy_atom_ang": 0.6, "rerun": "One of its first runs failed, stalled or didn't settle. So r²SCAN and HSE06 were run again from r²SCAN's own ground state, and those are the values here. PBEsol's correction for the images takes the new dipole too. At first r²SCAN gave 646.88 eV.", "doubt": "Its energy was slow to settle, probably as electrons drifted into a level that the hole pulls down. So every functional's value may include some or all of that transfer, and a measured line may be split, or lie higher. The atom has a moment, so its measured line is split by the hole's spin, and this is only about the mean of those parts.", "binding_energy_eV": {"r²SCAN": 646.92, "HSE06": 647.26, "PBEsol": 646.64}, "shifts": [{"from": "free Mn(MeCp)(CO)3's Mn bonded to 8 C", "eV": {"r²SCAN": 0.87, "HSE06": 1.21, "PBEsol": 0.46}, "initial-state_part_in_r²SCAN_eV": -0.61, "final-state_part_in_r²SCAN_eV": 1.48}], "in_r²SCAN": {"bader_charge_without_and_with_the_hole_e": [1.4, 1.54], "species'_gain_of_bader_electrons_with_the_hole": 0.42, "moment_without_and_with_the_hole_muB": [4.29, 3.73], "correction_for_the_hole's_images_already_included_eV": 2.15}}, {"line": "S 2p3/2", "atom": "S2", "which_is": "S in HMnS, bonded to H and Mn", "atoms_like_it_with_itself": 1, "bond_lengths_ang": {"H": [1.35], "Mn": [2.32]}, "hydrogen_bonds": ["accepted from O, 2.33 Å from the H"], "height_over_the_clean_face's_outermost_heavy_atom_ang": 2.4, "binding_energy_eV": {"r²SCAN": 167.36, "HSE06": 167.37, "PBEsol": 167.45}, "shifts": [{"from": "free H2S's S bonded to 2 H", "eV": {"r²SCAN": -2.85, "HSE06": -2.83, "PBEsol": -2.75}, "initial-state_part_in_r²SCAN_eV": -1.15, "final-state_part_in_r²SCAN_eV": -1.7}], "in_r²SCAN": {"bader_charge_without_and_with_the_hole_e": [-0.57, -0.29], "species'_gain_of_bader_electrons_with_the_hole": 0.19, "correction_for_the_hole's_images_already_included_eV": 2.25}}, {"line": "O 1s", "atom": "O3", "which_is": "surface O bonded to H and Si, and to Mn of the species", "atoms_like_it_with_itself": 1, "bond_lengths_ang": {"H": [0.97], "Si": [1.64], "species Mn": [2.39]}, "height_over_the_clean_face's_outermost_heavy_atom_ang": 0.0, "binding_energy_eV": {"r²SCAN": 539.09, "HSE06": 539.12, "PBEsol": 538.98}, "shifts": [{"from": "the substrate's own line", "eV": {"r²SCAN": 1.12, "HSE06": 1.17, "PBEsol": 1.04}, "initial-state_part_in_r²SCAN_eV": 0.8, "final-state_part_in_r²SCAN_eV": 0.32}], "in_r²SCAN": {"bader_charge_without_and_with_the_hole_e": [-1.49, -0.91], "correction_for_the_hole's_images_already_included_eV": 2.05}}, {"line": "O 1s", "atom": "O4", "which_is": "surface O bonded to Si, and to Mn of the species", "atoms_like_it_with_itself": 1, "bond_lengths_ang": {"Si": [1.58], "species Mn": [1.89]}, "height_over_the_clean_face's_outermost_heavy_atom_ang": -0.3, "binding_energy_eV": {"r²SCAN": 535.97, "HSE06": 535.93, "PBEsol": 536.06}, "shifts": [{"from": "the substrate's own line", "eV": {"r²SCAN": -2.01, "HSE06": -2.02, "PBEsol": -1.88}, "initial-state_part_in_r²SCAN_eV": -1.52, "final-state_part_in_r²SCAN_eV": -0.49}], "in_r²SCAN": {"bader_charge_without_and_with_the_hole_e": [-1.52, -0.85], "correction_for_the_hole's_images_already_included_eV": 2.03}}], "agreement_of_the_functionals": {"shifts_whose_sign_they_agree_on": 4, "shifts_whose_sign_they_disagree_on": 0, "their_mean_span": "0.28 eV, or 16% of the shifts' mean size"}, "clean_face's_top_atoms'_binding_energies_in_r²SCAN_eV": ["O bonded to H and Si, 0.3 Å deep: 538.52", "O bonded to 2 Si, 1.3 Å deep: 538.13", "O bonded to 2 Si, 1.9 Å deep: 538.04", "O bonded to 2 Si, 2.9 Å deep: 537.98"], "structure": {"about": "In Å, with z along the outward normal. The atoms with lines are numbered, and the rest of the species and the slab's nearest atoms follow.", "cell_ang": [[12.857, 0.0, 0.0], [-2.052, 12.692, 0.0], [0.0, 0.0, 21.0]], "atoms": ["Mn1 0.00 0.00 0.00", "S2 0.55 1.33 1.82", "O3 2.13 -0.93 -0.55", "O4 -1.13 -1.22 -0.91", "H 1.80 1.55 1.40", "H 2.29 -1.88 -0.43", "Si -1.34 -1.89 -2.33", "Si 2.48 -0.27 -2.02", "H -0.74 2.40 0.20", "O -1.26 2.09 -0.58", "O 1.11 0.56 -2.32", "O -0.83 -0.85 -3.51", "O -0.48 -3.26 -2.49", "O 2.70 -1.41 -3.13", "O 3.73 0.74 -1.92", "O -2.87 -2.33 -2.67", "Si -0.04 0.55 -3.49", "O 2.63 -4.32 -0.93"]}, "run_times": ["the ground state of a slab in VASP, in PBEsol and then r²SCAN and then HSE06, with its answer to a field (114 atoms): 2,607 s on 16 vCPUs (AMD EPYC).", "a core hole of a slab in VASP, in PBEsol and then r²SCAN and then HSE06, 4 runs (114 atoms): 1,283 to 2,066 s each on 16 vCPUs (AMD EPYC, Intel Xeon).", "a core hole of a slab in VASP, in r²SCAN and then HSE06 (114 atoms): 1,959 s on 16 vCPUs (Intel Xeon)."]}